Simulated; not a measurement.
{"formula": "Nd3CuSnS7", "space_group": "P6_3", "property": "surface energy and band edges", "of": {"face": "(1 1 -2 0)", "termination": "half a plane of Cu2Sn2S2, with 2 S at 0.23 Å beneath it as cut"}, "method": {"name": "r²SCAN on a slab, with HSE06 for the band edges that are marked so", "program": "our DFT code", "known_error": "In our tests on ten faces, ionisation energies were on average 0.4 eV off in HSE06 and 0.8 in r²SCAN, and up to 1.1 and 1.7 too low (MgO), and seven faces' affinities 0.3 and 0.4 eV off on average, and up to 0.9 and 1.2; the surface energy is untested."}, "notes": ["The band edges are the crystal's own, and leave out the face's states in the gap.", "The cut leaves half of one plane on each side, and a face that ends in a whole plane can have very different values.", "The band edges leave out the 4f levels of Nd, which may really lie in the gap and set the ionisation energy or the affinity.", "The slab is bare and stoichiometric. A learned potential (PET-OMat) chose its cut and starting positions, from which r²SCAN relaxed it, with its middle held. A reconstruction may have been missed.", "The values leave out spin–orbit coupling.", "The remaining notes are on the crystal's structure and ground state.", "Nd is calculated as trivalent, with its 4f electrons held in the core, so their moment and levels are left out. Its PAW file is pslibrary's, regenerated with an added f projector that was set by agreement with VASP.", "r²SCAN puts Cu's and Ag's filled d levels too high, so such a compound's gap is typically 0.6 to 1.1 eV too narrow, and can close.", "The ground state's values with spin–orbit coupling are our DFT code's without it, plus the changes that VASP finds in r²SCAN, since our DFT code can't add it with our PAW files that hold 4f electrons in the core."], "caution": "Some of these results are doubtful; see the notes after them.", "values": {"surface_energy_J_per_m2": 0.89, "ionisation_energy_eV": 5.7, "electron_affinity_eV": 3.67, "ionisation_energy_hse06_eV": 6.18, "electron_affinity_hse06_eV": 3.43, "gap_at_face_eV": 1.57, "filled_surface_states_above_valence_top_eV": 0.46, "tensile_surface_stress_averaged_over_directions_N_per_m": 0.4, "outer_atoms_move_out_from_slab_middle_A": {"Cu": -0.77, "Sn": -0.78, "S": -0.11}}, "structure": {"cell": {"a": 10.079, "c": 6.232}, "sites": [["Nd", "6c", 0.144, 0.3589, 0], ["Cu", "2a", 0, 0, 0.0827], ["Sn", "2b", "1/3", "2/3", 0.4294], ["S", "2b", "1/3", "2/3", 0.8096], ["S", "6c", 0.0875, 0.568, 0.26], ["S", "6c", 0.1054, 0.2545, 0.5607]], "relaxed_in": "r²SCAN", "starting_structure": "a calculated one from the Materials Project", "slab": {"atoms": 96, "thickness_A": 20.2, "surface_cell": {"a": 6.23, "b": 17.46, "gamma": 90.0}}}, "ground_state": {"method": "r²SCAN", "program": "our DFT code", "energy_above_hull_meV_per_atom": 0, "magnetic_order_without_4f_moments": "none"}, "notes_on_the_results": {"notes": ["Relaxing forms new S–S bonds of 2.10 Å.", "It moves S atoms by up to 2.1 Å, so the values are of a face that has rearranged, and may no longer end as it was cut.", "The cut breaks 9.2 Nd–S (2.80 to 2.99 Å), 3.7 Sn–S (2.37 to 2.40 Å) and 1.8 Cu–S (2.24 Å) bonds per nm², besides 3.7 Nd–Cu (3.20 Å) contacts, for the two new faces together.", "Another cut of this face gives 0.86 J/m²."]}, "run_times": {"this_property": ["The learned potential PET-OMat, first guess at the structure, which DFT may not use (24 atoms): 8 s on 4 vCPUs (Intel Xeon).", "The learned potential PET-OMat, screening and relaxations of candidate slabs, 4 runs (at most 128 atoms): from 65 s (1 face) to 7.5 min (13 faces) on 16 vCPUs, summing to 13 min.", "Our DFT code, r²SCAN relaxation in a fixed cell, 14 runs (cell with vacuum): from 28 s (48 atoms, 6 k-points, 4 steps) to 15 min (144 atoms, 12 k-points, 7 steps) on 16 vCPUs, summing to 36 min.", "Our DFT code, r²SCAN single point, 26 runs: from 14 s (48 atoms, 16 k-points) to 17 min (144 atoms, 24 k-points, cell with vacuum) on 16 vCPUs, summing to 63 min.", "Our DFT code, r²SCAN single point, 7 runs: from 16 s (24 atoms, 16 k-points) to 90 s (24 atoms, 40 k-points) on 4 vCPUs, summing to 4.7 min.", "Our DFT code, r²SCAN single point with band energies, 4 runs (8 k-points, bands at 14 k-points, cell with vacuum): from 93 s (72 atoms) to 3.1 min (96 atoms) on 16 vCPUs (AMD EPYC), summing to 9.1 min.", "Our DFT code, r²SCAN single point with band energies, 2 runs (24 atoms, bands at 1 k-point): 17 s (16 k-points) and 26 s (36 k-points) on 4 vCPUs (AMD EPYC).", "Our DFT code, HSE06 single point with band energies (24 atoms, 36 k-points, bands at 2 k-points): 2.2 min on 32 vCPUs (AMD EPYC).", "Our DFT code, HSE06 single point, 4 runs (cell with vacuum): from 19 min (48 atoms, 4 k-points) to 30 min (72 atoms, 2 k-points) on 16 vCPUs (AMD EPYC), summing to 90 min.", "Our DFT code, HSE06 single point, 2 runs (cell with vacuum): 12 min (72 atoms, 2 k-points) and 2.1 h (96 atoms, 4 k-points) on 32 vCPUs (AMD EPYC).", "Together these used 130 vCPU-hours.", "These runs were for 8 cuts of its faces together."]}}